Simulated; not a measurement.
{"formula": "RbAuBr3", "space_group": "C2/m", "property": "band gap under pressure", "method": {"name": "r²SCAN+rVV10, from cells of slightly less and more volume with the shape and atoms relaxed, at 0 K", "program": "dft", "known_error": "In our tests of r²SCAN on nine mostly stiff crystals without moments, the gap's dE/d ln V was on average 1.0 eV from the measured one and its dE/dP 7 meV per GPa, though a soft crystal's error per GPa can be many times that."}, "notes": ["The slopes leave out spin–orbit coupling, which can change them."], "caution": "The crystal's structure or ground state is in some doubt; see the notes after the results.", "structure": {"cell": {"a": 12.751, "b": 7.342, "c": 8.022, "beta": 120.32}, "sites": [["Rb", "4i", 0.2656, 0, 0.7676], ["Au", "2a", 0, 0, 0], ["Au", "2d", 0, 0.5, 0.5], ["Br", "4i", 0.279, 0, 0.3467], ["Br", "8j", 0.0308, 0.2382, 0.8082]], "relaxed_in": "r²SCAN+rVV10", "starting_structure": "a measured one from the Crystallography Open Database"}, "values": {"gap_slope_with_pressure_meV_per_GPa": -291, "gap_slope_with_log_volume_eV": 5.28, "least_direct_gap_slope_with_log_volume_eV": 5.2, "hydrostatic_bulk_modulus_GPa": 18.1}, "ground_state": {"method": "r²SCAN+rVV10", "program": "dft", "energy_above_hull_meV_per_atom": 0, "band_gap_eV": 0.43, "band_gap_with_spin_orbit_eV": 0.39, "magnetic_order": "none"}, "notes_on_the_results": {"notes": ["With 2% less and more volume (steps of 0.02 in ln V), and the shape and atoms relaxed, the pressure changes by +0.39 and −0.33 GPa, which is a bulk modulus of 18.1 GPa. Each 1% of volume changes a by 0.16%, b by 0.17% and c by 0.51%, and the angles too.", "The r²SCAN+rVV10 gap changes by −108 meV when squeezed and by +104 meV when stretched, so dE/d ln V is 5.28 eV and dE/dP is −291.5 meV per GPa.", "The least direct gap changes by −106 meV when squeezed and by +102 meV when stretched, so its dE/d ln V is 5.20 eV and its dE/dP is −287.3 meV per GPa.", "The remaining notes are on the crystal's structure and ground state.", "In r²SCAN+rVV10, a gap as narrow as this crystal's is often half the real one, or less."]}, "run_times": {"this_property": ["r²SCAN+rVV10 relaxation in a fixed cell, 7 runs (10 atoms, 120 k-points): from 10 s (1 step) to 20 s (4 steps) on 16 vCPUs (AMD EPYC), summing to 1.7 min.", "r²SCAN+rVV10 single point with band energies, 3 runs (10 atoms, 72 k-points, bands at 52 k-points): 9 to 11 s each on 16 vCPUs (AMD EPYC), summing to 30 s.", "Together these used 35 vCPU-minutes."]}}